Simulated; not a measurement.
{"formula": "GdCdTiSbO7", "space_group": "Imma", "property": "Bader charges", "method": {"name": "r²SCAN, with Bader's analysis of the density", "program": "our DFT code", "known_error": "In our tests on over 100 crystals, our DFT code's and VASP's mean charges of an element differed by 0.01 e in the median, and by about 0.3 e at most, in perchlorates, where our DFT code's match a calculation with all the electrons."}, "notes": ["A Bader charge is not an oxidation state: in a salt it's usually smaller, and in an alloy it also counts how the atoms share the space.", "Our own script averages the atoms' charges, and gives any maximum of the density on a bond between two like atoms of a non-metal or metalloid to those atoms.", "The values leave out spin–orbit coupling.", "The remaining notes are on the crystal's structure and ground state.", "In a wide-gap oxide of Ti, V, Nb, Ta, Mo or W, the gap in r²SCAN is typically 0 to 15% below the measured edge of absorption, by our tests.", "r²SCAN can choose the wrong magnetic order, or give one to a crystal that really has none."], "structure": {"cell": {"a": 7.156, "b": 7.381, "c": 10.197}, "sites": [["Gd", "4a", 0, 0, 0], ["Cd", "4c", 0.25, 0.25, 0.25], ["Ti", "4d", 0.25, 0.25, 0.75], ["Sb", "4b", 0, 0, 0.5], ["O", "4e", 0, 0.25, 0.1266], ["O", "4e", 0, 0.25, 0.4222], ["O", "4e", 0, 0.25, 0.8234], ["O", "16j", 0.203, 0.0567, 0.6223]], "relaxed_in": "r²SCAN", "starting_structure": "a calculated one from the Materials Project"}, "values": {"mean_charges_e": {"Gd": 2.21, "Cd": 1.36, "Ti": 2.4, "Sb": 3.11, "O": -1.3}, "mean_basin_volumes_Å3": {"Gd": 14.4, "Cd": 14.4, "Ti": 6.8, "Sb": 8.8, "O": 12.9}}, "ground_state": {"method": "r²SCAN", "program": "our DFT code", "energy_above_hull_meV_per_atom": 0, "magnetic_order": "antiferromagnetic"}, "run_times": {"this_property": ["Our DFT code, r²SCAN single point with Bader charges (22 atoms, 144 k-points, spin-polarised): 89 s on 16 vCPUs (Intel Xeon)."]}}